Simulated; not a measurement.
{"formula": "Cr2NiB2", "space_group": "P4/mbm", "property": "orbital make-up of the electronic states", "method": {"name": "r²SCAN, with Löwdin's projections of the states", "program": "our DFT code", "known_error": "In our tests on 61 crystals, our DFT code and VASP agreed within 0.05 eV on a centre and 1 point on a share nine times in ten, but another choice of orbitals often changes a share by 10 to 60% of itself, and typically moves a centre by 0.1 eV, or by 0.3 for an early metal's d and 0.7 for a metal's p."}, "notes": ["Our DFT code projects the states on free atoms' orbitals, made orthogonal by Löwdin's method, and our own script averages over energy, so counts and shares are approximate.", "A shell's centre is the mean energy of the middle 80% of its filled states, over all its element's atoms, and its marks are the means around their 10% and 90% points. Its count includes its share of the bonds, so a formally empty shell has one too.", "Energies are from the Fermi level, and states are counted down to −12 eV, or −17 for Cr 3d and B 2p. A shell may have gaps between its marks, so its centre is a mean and needn't be a level. Weight in a distant band can pull a mark far out, and the centre too.", "Densities of states are of both spins, and are converged to about 5%, except beside narrow peaks and in dips. Those at the Fermi level are averaged over about 0.1 eV, so beside a steep edge they take in its tail.", "The rest of the states lies in shells that aren't named, such as most elements' outer s, or in no orbital, as between the atoms. Most metals' empty p shells aren't projected on, so their neighbours' counts and shares take in part of that weight.", "The remaining notes are on the crystal's structure and ground state.", "r²SCAN puts the magnetic metals Cr, Fe and Co too low in energy beside many of their compounds, so one that has been made can seem unstable, most of all where that element is among its competing phases.", "r²SCAN can give a metal moments that are too large, or that the real one lacks, and can choose the wrong order."], "caution": "The crystal's structure or ground state is in some doubt; see the notes after the results.", "structure": {"cell": {"a": 5.34, "c": 3.149}, "sites": [["Cr", "4g", 0.1745, 0.6745, 0], ["Ni", "2b", 0, 0, 0.5], ["B", "4h", 0.3834, 0.8834, 0.5]], "relaxed_in": "r²SCAN", "starting_structure": "a calculated one from the Alexandria database"}, "values": {"filled_shells": {"Cr 3d": {"electrons_per_atom": 5.1, "centre_eV": -2.55, "lower_mark_eV": -5.9, "upper_mark_eV": -0.5}, "Ni 3d": {"electrons_per_atom": 8.7, "centre_eV": -2.58, "lower_mark_eV": -4.5, "upper_mark_eV": -0.8}, "B 2p": {"electrons_per_atom": 2.6, "centre_eV": -4.51, "lower_mark_eV": -8.3, "upper_mark_eV": -1.8}}, "states_at_the_fermi_level_per_eV_per_atom": 0.69, "mean_states_per_eV_per_atom_in_ranges_from_the_fermi_level": {"−1.5 to 0 eV": 0.81, "−0.3 to 0 eV": 0.68, "0 to 0.3 eV": 0.54, "0 to 1.5 eV": 0.58}, "shares_at_the_fermi_level_percent": {"Cr 3d": 65, "Ni 3d": 18, "B 2p": 10, "the rest": 7}, "states_at_the_fermi_level_per_eV_per_atom_of_its_element": {"Cr 3d": 1.11, "Ni 3d": 0.62, "B 2p": 0.17}}, "ground_state": {"method": "r²SCAN", "program": "our DFT code", "energy_above_hull_meV_per_atom": 17, "magnetic_order": "antiferromagnetic"}, "notes_on_the_results": {"notes": ["Within 1.5 eV of the Fermi level the density of states, per eV and atom and averaged over about 0.1 eV, is highest (1.25) at −0.80 eV. It stays above half of that from −1.33 to −0.43 eV. Within 1.5 eV of the Fermi level it is lowest (0.18) at +0.40 eV.", "The remaining notes are on the crystal's structure and ground state.", "Another structure of this formula, one built by analogy with a form of W₂NiB₂, in space group Immm, lies 10 meV per atom below the crystal."]}, "run_times": {"this_property": ["Our DFT code, r²SCAN single point with density of states (20 atoms, 294 k-points, 1,584-point k-mesh for the density of states, spin-polarised): 76 s on 16 vCPUs (Intel Xeon)."]}}